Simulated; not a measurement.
{"formula": "Pd6InAs", "space_group": "P4/mmm", "property": "band gap", "method": {"name": "HSE06, without phonons or spin–orbit coupling, but for the values that name the coupling", "program": "dft", "known_error": "In our tests HSE06 closed several narrow gaps, of up to 0.3 eV, and an optical one of 0.75 eV. A zero can also be false where the real crystal has a lower symmetry."}, "values": {"band_gap_eV": 0.0, "band_gap_with_spin_orbit_eV": 0.0}, "structure": {"cell": {"a": 3.951, "c": 7.943}, "sites": [["Pd", "1a", 0, 0, 0], ["Pd", "1b", 0, 0, 0.5], ["Pd", "4i", 0, 0.5, 0.2584], ["In", "1c", 0.5, 0.5, 0], ["As", "1d", 0.5, 0.5, 0.5]], "relaxed_in": "r²SCAN", "starting_structure": "a calculated one from the Alexandria database"}, "ground_state": {"method": "r²SCAN", "program": "dft", "energy_above_hull_meV_per_atom": 107, "band_gap_eV": 0.0, "magnetic_order": "none"}, "notes_on_the_results": {"notes": ["When HSE06 is made self-consistent with spin–orbit coupling, there is still no gap."]}, "run_times": {"this_property": ["HSE06 single point with band energies (8 atoms, 128 k-points, bands at 4 k-points): 13 s on 16 vCPUs (AMD EPYC).", "r²SCAN+SOC single point with band energies (8 atoms, 216 k-points, with a search for the band edges over many further k-points): 21 s on 16 vCPUs (Intel Xeon).", "HSE06+SOC single point with band energies (8 atoms, 128 k-points, bands at 2 k-points): 2.8 min on 32 vCPUs (Intel Xeon).", "Together these used 99 vCPU-minutes."]}}